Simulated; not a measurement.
{"series": "Cl atoms through sheets with a six-atom hole (one ring)", "what_changes": "the sheet", "about": "These values are gathered from the members' own records, and the series may have further members that aren't given here. A pair of members is compared in the methods that have both. The methods disagree on it if two put it in opposite orders, each by more than any stated margin, and it's otherwise too close to tell if one is within that margin. Signs are counted likewise. A percentage is null where the mean size is within the margin. Agreement between methods doesn't show that they're right.", "quantities": [{"quantity": "the barrier for one neutral atom to pass through, from where it lands on the upper face (0 where it falls into the opening; a low one can hide a deep trap, as it leaves out the energy to get away), in eV", "methods_and_checks": ["Plane-wave PAW DFT in VASP 6.6.1, on a neutral, free-standing sheet. r²SCAN+rVV10 (in TaS₂ and NbS₂, rev-vdW-DF2) relaxed the minima and paths, which the learned potential PET-MAD-S 1.6 proposed, and the other functionals are single points at its structures. Energies are static, with no zero-point terms. This kind missed its only measured barrier: r²SCAN+rVV10 gives 4.2 eV for H through flat graphene, four times the 1.0 eV that one lab infers for it (Sun et al., arXiv:1912.09220), perhaps of another process. H's binding to graphene is within 3% of a value inferred from its lifetime on graphite, and Si's bond in graphene's vacancy within 4% of its imaged length. Six of seven observed sites or moments are right. The exception is H on h-BN, which is seen on B in a thin film, and here rests unbonded. Nothing is checked for the chalcogenides, or for a barrier at a defect. The search can miss a lower path or minimum. Two random cases that were searched again, harder and from another seed, gave the same within 1 meV, which is too few to say how often. The cell's size is still untested for atoms. The other functionals are at the main one's lattice constant, so part of their spread is strain. In graphene and h-BN, RPBE gains about 0.8 eV for each Å by which the sheet's bonds lengthen in all, which can be most of a low barrier, and rev-vdW-DF2 a third of that. "], "members": [{"member": "graphene", "note": "From above the atom relaxes as far as it does from below, so no barrier was found on the way in. What holds it back is the depth of its minimum. Another drop stopped further out, at a height of 0.6 Å and 0.2 eV higher in r²SCAN+rVV10, and the hop in from there wasn't climbed. In r²SCAN+rVV10 the opening holds the atom 3.2 eV more tightly than the perfect sheet's face does, so getting away costs more than passing. 1 of the proposed minima didn't relax in DFT, and could be lower.", "r²SCAN+rVV10": 0.0}, {"member": "monolayer h-BN", "note": "From above the atom relaxes as far as it does from below, so no barrier was found on the way in. What holds it back is the depth of its minimum. In r²SCAN+rVV10 the opening holds the atom 3.2 eV more tightly than the perfect sheet's face does, so getting away costs more than passing.", "r²SCAN+rVV10": 0.0}]}, {"quantity": "the atom's binding energy in the deepest minimum that was found at the opening with the sheet's atoms in their places, from the free atom (positive where it binds), in eV", "methods_and_checks": ["Plane-wave PAW DFT in VASP 6.6.1, on a neutral, free-standing sheet. r²SCAN+rVV10 (in TaS₂ and NbS₂, rev-vdW-DF2) relaxed the minima and paths, which the learned potential PET-MAD-S 1.6 proposed, and the other functionals are single points at its structures. Energies are static, with no zero-point terms. This kind missed its only measured barrier: r²SCAN+rVV10 gives 4.2 eV for H through flat graphene, four times the 1.0 eV that one lab infers for it (Sun et al., arXiv:1912.09220), perhaps of another process. H's binding to graphene is within 3% of a value inferred from its lifetime on graphite, and Si's bond in graphene's vacancy within 4% of its imaged length. Six of seven observed sites or moments are right. The exception is H on h-BN, which is seen on B in a thin film, and here rests unbonded. Nothing is checked for the chalcogenides, or for a barrier at a defect. The search can miss a lower path or minimum. Two random cases that were searched again, harder and from another seed, gave the same within 1 meV, which is too few to say how often. The cell's size is still untested for atoms. The other functionals are at the main one's lattice constant, so part of their spread is strain. In graphene and h-BN, RPBE gains about 0.8 eV for each Å by which the sheet's bonds lengthen in all, which can be most of a low barrier, and rev-vdW-DF2 a third of that. "], "members": [{"member": "graphene", "note": "1 of the proposed minima didn't relax in DFT, and could be lower.", "r²SCAN+rVV10": 4.08, "HSE06+D3(BJ)": 4.18, "rev-vdW-DF2": 4.55, "RPBE+D3(0)": 4.15}, {"member": "monolayer h-BN", "r²SCAN+rVV10": 3.88, "HSE06+D3(BJ)": 3.73, "rev-vdW-DF2": 3.97, "RPBE+D3(0)": 3.69}], "agreement": {"margin": 0.1, "all methods": {"on_each_member's_sign": {"agree": 2, "disagree": 0}, "on_each_pair's_order": {"agree": 1, "disagree": 0}}, "HSE06+D3(BJ) against r²SCAN+rVV10": {"on_each_member's_sign": {"agree": 2, "disagree": 0}, "on_each_pair's_order": {"agree": 1, "disagree": 0}, "mean_difference": -0.025, "mean_absolute_difference_as_percent_of_the_mean_size": 3.1, "mean_absolute_difference_in_changes_between_members_as_percent_of_their_mean_size": 125.0}, "rev-vdW-DF2 against r²SCAN+rVV10": {"on_each_member's_sign": {"agree": 2, "disagree": 0}, "on_each_pair's_order": {"agree": 1, "disagree": 0}, "mean_difference": 0.28, "mean_absolute_difference_as_percent_of_the_mean_size": 7.0, "mean_absolute_difference_in_changes_between_members_as_percent_of_their_mean_size": 190.0}, "RPBE+D3(0) against r²SCAN+rVV10": {"on_each_member's_sign": {"agree": 2, "disagree": 0}, "on_each_pair's_order": {"agree": 1, "disagree": 0}, "mean_difference": -0.06, "mean_absolute_difference_as_percent_of_the_mean_size": 3.3, "mean_absolute_difference_in_changes_between_members_as_percent_of_their_mean_size": 130.0}}}]}